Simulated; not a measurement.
{"formula": "CdGeP2", "space_group": "I-42d", "property": "an insulator's quasiparticle gap, as photoemission measures it", "method": {"name": "G₀W₀, starting from the crystal as relaxed in r²SCAN", "program": "dft", "settings": {"start": "HSE06"}, "as_run": ["G₀W₀ from HSE06, by the DFT code, on the structure that r²SCAN relaxed in the DFT code, with the screening's full dependence on frequency and without spin–orbit coupling or phonons."], "by_quantity": ["band gap, least direct gap: G₀W₀ from HSE06"], "in_general": "One step of many-body perturbation theory corrects a starting functional's band edges for screened exchange and correlation. Excitons, phonons and spin–orbit coupling, which usually lower absorption edges, are left out. Started from r²SCAN it averaged 0.1 eV above 24 simple solids' measured gaps, and started from HSE06 0.3, scattering by 0.2. From r²SCAN, shallow filled d levels left gaps too narrow, by 1.4 eV in CuCl and 0.5 in ZnO, probably partly because our basis is incomplete. The DFT code calculates the quasiparticle levels. Our own scripts extrapolate them in plane waves and k-points, interpolate the corrections onto the crystal's denser bands, and for heavy atoms may estimate spin–orbit coupling from its effect in r²SCAN."}, "notes": ["G₀W₀ from HSE06, by the DFT code, on the structure that r²SCAN relaxed in the DFT code, with the screening's full dependence on frequency and without spin–orbit coupling or phonons."], "values": {"band_gap_by_G₀W₀_from_HSE06_in_eV": 1.82, "least_direct_gap_by_G₀W₀_from_HSE06_in_eV": 1.82, "excess_of_the_least_direct_gap_over_the_band_gap_by_G₀W₀_from_HSE06_in_eV": 0}, "structure": {"cell": {"a": 5.76, "c": 10.828}, "sites": [["Cd", "4a", 0, 0, 0], ["Ge", "4b", 0, 0, 0.5], ["P", "8d", 0.2834, 0.25, 0.125]], "relaxed_in": "r²SCAN", "starting_structure": "a measured one from the Crystallography Open Database"}, "notes_on_the_results": {"notes": ["Band gap by G₀W₀: 1.82 eV, direct, at Γ.", "In HSE06, G₀W₀'s two edge states lie 1.68 eV apart. With bare exact exchange in place of HSE06's exchange and correlation they would lie 6.7 eV apart, so screening takes back 4.9 eV. The quasiparticles' weights Z are 0.78 at the top and 0.79 at the bottom.", "Convergence: 64 k-points, with the screening and the empty bands cut off at 100 eV, give an unconverged 1.90 eV. Extrapolating the mesh, from 32 and 64 points, changes that by +0.01 eV. Extrapolating the basis, by runs with harder PAW files and cutoffs of up to 260 eV on a coarser mesh, from r²SCAN, and by a remainder that is fitted to higher cutoffs in small cells, changes it by −0.09 eV. The numerical error is about ±0.05 eV, mostly from the basis.", "Spin–orbit coupling changes r²SCAN's gap by under 0.02 eV."], "on_the_method": {"caveats": ["The numerical error is about ±0.05 eV, mostly from the basis."], "uncertainty_of_the_calculation": {"band gap": "0.05 eV"}}}, "run_times": {"this_calculation": ["G₀W₀@HSE06 quasiparticle energies with their ground state (8 atoms, 32 k-points, 452 bands, 100 eV screening cutoff): 5.3 min on 4 vCPUs (AMD EPYC).", "G₀W₀@HSE06 quasiparticle energies with their ground state (8 atoms, 4×4×4 k-mesh, 452 bands, 100 eV screening cutoff): 4.0 min on 16 vCPUs (AMD EPYC).", "G₀W₀@r²SCAN quasiparticle energies with their ground state, 4 runs (8 atoms, 4 k-points): from 14 s (452 bands, 100 eV screening cutoff) to 12 min (1,754 bands, 260 eV screening cutoff) on 4 vCPUs (AMD EPYC), summing to 14 min.", "r²SCAN single point with band energies (8 atoms, 75 k-points, bands at 8 k-points): 7 s on 4 vCPUs (Intel Xeon).", "r²SCAN+SOC single point with band energies (8 atoms, 75 k-points, with a search for the band edges over many further k-points): 49 s on 16 vCPUs (Intel Xeon).", "Together these used 2.6 vCPU-hours."]}}